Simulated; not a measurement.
{"formula": "C14H12N4PbS2", "space_group": "Pc", "property": "orbital make-up of the electronic states", "method": {"name": "r²SCAN+rVV10, with Löwdin's projections of the states", "program": "our DFT code", "known_error": "In our tests on 61 crystals, our DFT code and VASP agreed within 0.05 eV on a centre and 1 point on a share nine times in ten, but another choice of orbitals often changes a share by 10 to 60% of itself, and typically moves a centre by 0.1 eV, or by 0.3 for an early metal's d and 0.7 for a metal's p."}, "notes": ["Our DFT code projects the states on free atoms' orbitals, made orthogonal by Löwdin's method, and our own script averages over energy, so counts and shares are approximate.", "A shell's centre is the mean energy of the middle 80% of its filled states, over all its element's atoms, and its marks are the means around their 10% and 90% points. Its count includes its share of the bonds, so a formally empty shell has one too.", "Energies are from the valence-band top, and states are counted down to −12 eV, or −17 for Pb 6s. A shell may have gaps between its marks, so its centre is a mean and needn't be a level. Weight in a distant band can pull a mark far out, and the centre too.", "The shares of the highest filled and the lowest empty state are means over any states that are degenerate with them. Those within 0.3 eV can differ, since a flatter band nearby can outweigh that state.", "The rest of the states lies in shells that aren't named, such as most elements' outer s, or in no orbital, as between the atoms.", "These states are calculated without spin–orbit coupling, which would split Pb 6p.", "The remaining notes are on the crystal's structure and ground state.", "The gap in r²SCAN+rVV10 is typically 20 to 30% too narrow, by our tests."], "caution": "Some of these results are doubtful; see the notes after them.", "structure": {"cell": {"a": 11.221, "b": 5.608, "c": 14.122, "beta": 118.69}, "sites": [["Pb", "2a", 0.0051, 0.0929, 0.0067], ["C", "2a", 0.1537, 0.4352, 0.7065], ["C", "2a", 0.1479, 0.4552, 0.4426], ["C", "2a", 0.2519, 0.2956, 0.787], ["C", "2a", 0.313, 0.2977, 0.2152], ["C", "2a", 0.3873, 0.3678, 0.8361], ["C", "2a", 0.4176, 0.4244, 0.2974], ["C", "2a", 0.4933, 0.2362, 0.9318], ["C", "2a", 0.4833, 0.303, 0.0341], ["C", "2a", 0.5821, -0.0185, 0.1781], ["C", "2a", 0.5963, 0.195, 0.1337], ["C", "2a", 0.692, 0.1099, 0.7695], ["C", "2a", 0.7232, 0.3051, 0.1844], ["C", "2a", 0.8199, 0.4075, 0.5075], ["C", "2a", 0.828, 0.201, 0.2748], ["N", "2a", 0.0869, 0.3638, 0.9212], ["N", "2a", 0.1826, 0.3637, 0.1709], ["N", "2a", 0.8134, 0.0029, 0.8174], ["N", "2a", 0.8556, 0.4171, 0.9824], ["H", "2a", 0.0473, 0.3865, 0.6705], ["H", "2a", 0.2218, 0.1364, 0.8138], ["H", "2a", 0.3337, 0.1341, 0.1844], ["H", "2a", 0.3845, 0.2463, 0.0237], ["H", "2a", 0.4796, 0.0435, 0.9191], ["H", "2a", 0.5212, 0.3588, 0.3325], ["H", "2a", 0.4862, 0.1142, 0.6417], ["H", "2a", 0.4875, 0.4973, 0.0418], ["H", "2a", 0.5948, 0.2801, 0.9445], ["H", "2a", 0.6841, 0.2739, 0.8068], ["H", "2a", 0.7403, 0.4724, 0.1543], ["H", "2a", 0.9269, 0.2855, 0.3155], ["S", "2a", 0.2266, 0.2026, 0.4653], ["S", "2a", 0.7708, 0.1665, 0.5415]], "relaxed_in": "r²SCAN+rVV10", "starting_structure": "a measured one from the Crystallography Open Database"}, "values": {"filled_shells": {"Pb 6s": {"electrons_per_atom": 1.9, "centre_eV": -5.83, "lower_mark_eV": -8.5, "upper_mark_eV": -0.9}, "Pb 6p": {"electrons_per_atom": 1.2, "centre_eV": -3.32, "lower_mark_eV": -6.3, "upper_mark_eV": -0.8}, "C 2p": {"electrons_per_atom": 2.7, "centre_eV": -4.87, "lower_mark_eV": -9.3, "upper_mark_eV": -1.6}, "N 2p": {"electrons_per_atom": 3.6, "centre_eV": -3.72, "lower_mark_eV": -8.4, "upper_mark_eV": -0.6}, "H 1s": {"electrons_per_atom": 0.7, "centre_eV": -5.77, "lower_mark_eV": -10.2, "upper_mark_eV": -2.9}, "S 3p": {"electrons_per_atom": 4.3, "centre_eV": -1.89, "lower_mark_eV": -5.9, "upper_mark_eV": -0.2}}, "shares_within_0.3_eV_of_the_valence_band_top_percent": {"S 3p": 58, "N 2p": 25, "Pb 6s": 7, "C 2p": 4, "Pb 6p": 2, "H 1s": 1, "the rest": 3}, "shares_within_0.3_eV_of_the_conduction_band_bottom_percent": {"C 2p": 66, "N 2p": 23, "Pb 6p": 2, "H 1s": 2, "S 3p": 1, "the rest": 6}, "shares_of_the_highest_filled_state_percent": {"S 3p": 57, "N 2p": 24, "Pb 6s": 10, "C 2p": 4, "Pb 6p": 2, "H 1s": 1, "the rest": 2}, "shares_of_the_lowest_empty_state_percent": {"C 2p": 64, "N 2p": 22, "Pb 6p": 5, "S 3p": 1, "H 1s": 1, "the rest": 7}}, "ground_state": {"method": "r²SCAN+rVV10", "program": "our DFT code", "energy_above_hull_meV_per_atom": 222, "magnetic_order": "none"}, "notes_on_the_results": {"notes": ["What a shell has below the lowest energy that is counted, as in the 2s bands of N, O and F, is left out, so its count can be short. That limit may run through a band here, so the marks and centres of H 1s may depend on it.", "The remaining notes are on the crystal's structure and ground state.", "Its volume ends 6% smaller than in the measured structure from which it began. The calculation leaves out thermal and zero-point expansion."]}, "run_times": {"this_property": ["Our DFT code, r²SCAN+rVV10 single point with density of states (66 atoms, 45 k-points, 300-point k-mesh for the density of states): 4.9 min on 16 vCPUs (AMD EPYC)."]}}